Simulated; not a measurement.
{"formula": "Sr12Al14O33", "space_group": "I-4", "property": "electronic permittivity and Born charges", "method": {"name": "HSE06 perturbation theory, with the ions held, on the structure from r²SCAN", "program": "dft", "known_error": "In our tests of HSE06 on 19 crystals without moments, the electronic permittivity was typically 2% from the measured one, and at worst 35% too low."}, "notes": ["The indices and the reflectance, at normal incidence, hold well below the gap and above the vibrations, and the polarisability is by Clausius and Mossotti's relation. A single permittivity is a mean over directions, and the single index and the reflectance follow from the mean electronic permittivity. The principal indices are listed lowest first, and the birefringence is their spread.", "Tensors have x along a and y in the plane of a and b, and a Born tensor is that of the atom at its site's listed position, with a row for each direction of the field. An element's sites are numbered in the structure's order.", "The remaining notes are on the crystal's structure and ground state.", "The gap in r²SCAN is typically 20 to 30% too narrow, by our tests."], "caution": "Some of these results are doubtful; see the notes after them.", "structure": {"cell": {"a": 12.345, "c": 12.265}, "sites": [["Sr", "4e", 0, 0, 0.3147], ["Sr", "4f", 0, 0.5, 0.5199], ["Sr", "8g", 0.1054, 0.2427, 0.1176], ["Sr", "8g", 0.1392, 0.7598, 0.6214], ["Al", "2a", 0, 0, 0], ["Al", "2c", 0, 0.5, 0.25], ["Al", "8g", 0.0127, 0.766, 0.8553], ["Al", "8g", 0.0187, 0.7299, 0.3889], ["Al", "8g", 0.1269, 0.2514, 0.6236], ["O", "2b", 0, 0, 0.5], ["O", "8g", 0.0366, 0.2044, 0.7231], ["O", "8g", 0.0415, 0.2977, 0.5182], ["O", "8g", 0.0412, 0.8902, 0.9193], ["O", "8g", 0.0513, 0.598, 0.34], ["O", "8g", 0.0701, 0.3182, 0.9314], ["O", "8g", 0.0631, 0.1957, 0.3035], ["O", "8g", 0.1439, 0.7114, 0.8285], ["O", "8g", 0.1511, 0.7805, 0.4169]], "relaxed_in": "r²SCAN", "starting_structure": "a calculated one from the Materials Project"}, "values": {"electronic_permittivity": 2.6, "refractive_index": 1.61, "principal_refractive_indices": [1.61, 1.61, 1.62], "birefringence": 0.01, "reflectance_below_the_gap": 0.055, "electronic_polarisability_Å3_per_formula_unit": 77.7, "electronic_permittivity_tensor": [[2.59, 0, 0], [0, 2.59, 0], [0, 0, 2.62]], "born_charges_e": [{"site": "Sr1", "mean": 2.26, "tensor": [[2.16, 0.14, 0], [0.12, 2.14, 0], [0, 0, 2.49]]}, {"site": "Sr2", "mean": 2.33, "tensor": [[2.34, 0.3, 0], [0.3, 2.73, 0], [0, 0, 1.91]]}, {"site": "Sr3", "mean": 2.34, "tensor": [[1.92, 0.05, 0], [0.06, 2.63, -0.3], [-0.01, -0.3, 2.48]]}, {"site": "Sr4", "mean": 2.33, "tensor": [[1.91, -0.06, 0.03], [-0.05, 2.5, 0.16], [0.03, 0.14, 2.57]]}, {"site": "Al1", "mean": 2.58, "tensor": [[2.54, 0.01, 0], [-0.01, 2.54, 0], [0, 0, 2.66]]}, {"site": "Al2", "mean": 2.52, "tensor": [[2.36, -0.05, 0], [0.05, 2.36, 0], [0, 0, 2.84]]}, {"site": "Al3", "mean": 2.46, "tensor": [[2.44, 0.15, -0.16], [0.15, 2.37, -0.11], [-0.06, -0.18, 2.56]]}, {"site": "Al4", "mean": 2.48, "tensor": [[2.4, -0.15, 0.15], [-0.18, 2.68, 0.04], [0.08, 0.02, 2.36]]}, {"site": "Al5", "mean": 2.52, "tensor": [[2.76, 0.14, 0.08], [0.11, 2.52, 0.16], [0.11, 0.13, 2.27]]}, {"site": "O1", "mean": -2.23, "tensor": [[-1.76, -0.01, 0], [0.01, -1.76, 0], [0, 0, -3.18]]}, {"site": "O2", "mean": -1.85, "tensor": [[-1.8, -0.12, 0.34], [-0.13, -1.56, -0.09], [0.29, -0.11, -2.21]]}, {"site": "O3", "mean": -1.88, "tensor": [[-1.77, 0.09, -0.41], [0.1, -1.81, 0.08], [-0.39, 0.07, -2.07]]}, {"site": "O4", "mean": -1.89, "tensor": [[-1.69, 0.03, 0.2], [0.02, -2.16, -0.49], [0.15, -0.48, -1.82]]}, {"site": "O5", "mean": -1.87, "tensor": [[-1.62, -0.09, -0.11], [-0.1, -2.17, -0.35], [-0.09, -0.41, -1.81]]}, {"site": "O6", "mean": -1.95, "tensor": [[-2.02, -0.2, -0.18], [-0.22, -1.94, -0.17], [-0.18, -0.2, -1.9]]}, {"site": "O7", "mean": -1.94, "tensor": [[-1.85, 0.18, 0.3], [0.2, -1.91, 0.1], [0.28, 0.1, -2.06]]}, {"site": "O8", "mean": -1.87, "tensor": [[-2.18, 0.38, -0.13], [0.43, -1.8, 0.16], [-0.16, 0.19, -1.63]]}, {"site": "O9", "mean": -1.89, "tensor": [[-2.2, -0.22, 0.13], [-0.26, -1.93, 0.03], [0.17, 0.04, -1.54]]}]}, "ground_state": {"method": "r²SCAN", "program": "dft", "energy_above_hull_meV_per_atom": 18, "magnetic_order": "none"}, "notes_on_the_results": {"notes": ["The structure's stability wasn't tested in HSE06. In r²SCAN a vibration at Γ is imaginary, at 35i cm⁻¹."]}, "run_times": {"this_property": ["HSE06 single point (59 atoms, 4 k-points): 1.7 min on 16 vCPUs (Intel Xeon).", "HSE06 DFPT permittivity and Born charges with their ground state (59 atoms, 4 k-points, further k-points of its own for the field's response): 5.2 min on 32 vCPUs (Intel Xeon).", "Together these used 3.2 vCPU-hours."]}}